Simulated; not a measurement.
{"formula": "Na2LiGaF6", "space_group": "P2_1/c", "property": "electric field gradients and quadrupole couplings", "method": {"name": "r²SCAN", "program": "dft", "known_error": "In our tests on 74 crystals, 83 quadrupole couplings of various elements lay typically 10% from the measured ones, and within 25% four times in five, though small ones can be far off."}, "notes": ["The gradients are for atoms at rest. Vzz is the tensor's principal value of largest size. A coupling is the size of eQVzz/h, for the isotope's tabulated quadrupole moment Q (Stone, IAEA, INDC(NDS)-0833, 2021). A site's number counts its element's sites in the structure's order.", "The remaining notes are on the crystal's structure and ground state.", "The gap of a halide in r²SCAN is typically 25 to 35% too narrow, by our tests."], "caution": "Some of these results are doubtful; see the notes after them.", "structure": {"cell": {"a": 5.281, "b": 5.446, "c": 9.18, "beta": 124.8}, "sites": [["Na", "4e", 0.2345, 0.0549, 0.7491], ["Li", "2a", 0, 0, 0], ["Ga", "2d", 0.5, 0, 0.5], ["F", "4e", 0.1647, 0.1952, 0.454], ["F", "4e", 0.2594, 0.7137, 0.45], ["F", "4e", 0.3508, 0.0285, 0.2582]], "relaxed_in": "r²SCAN", "starting_structure": "a calculated one from the Alexandria database"}, "values": {"sites": {"Na": {"Vzz_1e21_V_per_m2": -0.57, "asymmetry": 0.26, "isotope": "23Na", "quadrupole_coupling_size_MHz": 1.44, "highest_NQR_line_MHz": 0.726}, "Li": {"Vzz_1e21_V_per_m2": 0.016, "asymmetry": 0.84, "isotope": "7Li", "quadrupole_coupling_size_MHz": 0.016, "highest_NQR_line_MHz": 0.009}, "Ga": {"Vzz_1e21_V_per_m2": -0.37, "asymmetry": 0.7, "Vzz_axis": "at 30° to its shortest bond (to F)", "isotope": "69Ga", "quadrupole_coupling_size_MHz": 1.54, "highest_NQR_line_MHz": 0.831}, "F1": {"Vzz_1e21_V_per_m2": 8.37, "asymmetry": 0.06}, "F2": {"Vzz_1e21_V_per_m2": 8.47, "asymmetry": 0.06}, "F3": {"Vzz_1e21_V_per_m2": 8.48, "asymmetry": 0.09}}}, "ground_state": {"method": "r²SCAN", "program": "dft", "energy_above_hull_meV_per_atom": 0, "magnetic_order": "none"}, "notes_on_the_results": {"notes": ["By Löwdin's projections, Ga's p orbital along the axis of Vzz holds 0.39 electrons, and the two across it 0.38 each on average. These counts move charge from anions to cations, so they compare only between sites with like neighbours, and to about 0.03 electron. In our tests an imbalance of under 0.2 electron followed the gradient poorly.", "Where the asymmetry is near 1, Vzz's sign and axis say little.", "The remaining notes are on the crystal's structure and ground state.", "Learned potentials relaxed some other structures of this formula and put them higher, and DFT didn't calculate them, so one may still be lower."]}, "run_times": {"this_property": ["r²SCAN single point with electric field gradients (20 atoms, 200 k-points): 8 s on 16 vCPUs (Intel Xeon).", "r²SCAN single point (20 atoms, 200 k-points): 14 s on 16 vCPUs (Intel Xeon).", "Together these used 5.9 vCPU-minutes."]}}